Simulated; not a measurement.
{"formula": "CuZn2GaTe4", "space_group": "I-42m", "property": "vacancy", "of": {"defect": "Te vacancy", "charge": 0}, "method": {"name": "r²SCAN+rVV10 supercell, relaxed in a fixed cell", "program": "dft", "known_error": "In 25 pure metals the vacancy's energy was 0.3 eV from the measured one on average and up to 1.1 eV off, and five vacancies other than O's in compounds with a gap were 0.2 to 1.1 eV too low; no alloy or metallic compound was checked, and of magnetic compounds only two oxides, whose O vacancies were 0.3 and 0.9 eV too high."}, "notes": ["It is in a supercell of 64 atoms that repeats every 12.1 Å.", "In the compound the chemical potential of Te is at most its element's, and wherever it is lower, the vacancy costs less by as much.", "Only the neutral defect was calculated, though in a crystal with a gap a charged one may cost less.", "The values leave out spin–orbit coupling.", "The remaining notes are on the crystal's structure and ground state.", "r²SCAN+rVV10 puts Cu's and Ag's filled d levels too high, so such a compound's gap is typically 0.6 to 1.1 eV too narrow, and can close.", "With spin–orbit coupling a gap in r²SCAN+rVV10 is usually too narrow, so it needn't be nearer the real one than the gap without."], "values": {"formation_energy_with_its_atom_put_in_its_element_eV": 3.02, "the_same_with_no_atom_moved_eV": 4.05, "element_as": "trigonal Te (space group P3_121)", "change_of_net_moment_muB": 0.0}, "structure": {"cell": {"a": 6.041, "c": 12.051}, "sites": [["Cu", "2a", 0, 0, 0], ["Zn", "4d", 0, 0.5, 0.25], ["Ga", "2b", 0, 0, 0.5], ["Te", "8i", 0.245, 0.245, 0.1228]], "relaxed_in": "r²SCAN+rVV10", "starting_structure": "a calculated one from the Materials Project"}, "ground_state": {"method": "r²SCAN+rVV10", "program": "dft", "energy_above_hull_meV_per_atom": 5, "magnetic_order": "none"}, "notes_on_the_results": {"notes": ["Relaxing moves the nearest atoms: 1 Cu by 0.54 Å outwards; 2 Zn by between 0.58 Å inwards and 0.55 Å outwards; 1 Ga by 0.68 Å inwards. The only distance that shortens by 0.4 Å or more, to under 3.6 Å, is Ga–Zn, from 4.27 to 2.72 Å.", "The crystal's gap in r²SCAN+rVV10 is 1.18 eV, and the vacancy leaves no level deep in it, and no free electrons or holes. Its filled levels lie in the valence band or near it, so any electrons that it frees lie that low, which doesn't rule out a deep donor.", "A learned potential (PET-OMat) gave DFT its first guess. It also pushed the atoms around this vacancy to look for other minima, and the lowest that it reached in that way led DFT to the form that counts. Such a search can miss a still lower one. Also relaxed: the same site from its first guess, 0.04 eV higher (its largest move is Ga's 0.89 Å)."]}, "run_times": {"this_property": ["The learned potential PET-OMat, relaxations of a supercell with a vacancy (63 atoms, 1 defect position): 66 s on 16 vCPUs (AMD EPYC).", "r²SCAN+rVV10 relaxation in a fixed cell, 3 runs (9 k-points): from 66 s to 75 s (both of those: 63 atoms, 6 steps) on 16 vCPUs (AMD EPYC), summing to 3.5 min.", "r²SCAN+rVV10 single point, 6 runs (63 atoms): from 47 s (16 k-points) to 94 s (9 k-points, spin-polarised) on 16 vCPUs (AMD EPYC), summing to 7.3 min.", "r²SCAN+rVV10 single point, 3 runs: from 10 s (8 atoms, 72 k-points) to 2.2 min (63 atoms, 9 k-points, spin-polarised) on 4 vCPUs, summing to 2.6 min.", "r²SCAN+rVV10 single point, 2 runs (63 atoms, 9 k-points): 39 s and 56 s (spin-polarised) on 16 vCPUs (AMD EPYC).", "r²SCAN+rVV10 relaxation in a fixed cell (63 atoms, 9 k-points, 8 steps): 69 s on 16 vCPUs (AMD EPYC).", "Together these used 4.1 vCPU-hours.", "Its runs, timed or not, include those on the perfect crystal, but not any shared ones behind its element's energy."]}}